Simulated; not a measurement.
{"formula": "ZrH", "space_group": "P4_2/mmc", "property": "Bader charges", "method": {"name": "r²SCAN, with Bader's analysis of the density", "program": "our DFT code", "known_error": "In our tests on over 100 crystals, our DFT code's and VASP's mean charges of an element differed by 0.01 e in the median, and by about 0.3 e at most, in perchlorates, where our DFT code's match a calculation with all the electrons."}, "notes": ["A Bader charge is not an oxidation state: in a salt it's usually smaller, and in an alloy it also counts how the atoms share the space.", "Our own script averages the atoms' charges, and gives any maximum of the density on a bond between two like atoms of a non-metal or metalloid to those atoms.", "Electrons between the atoms, as in an electride, count as an atom's unless the density has a maximum there."], "values": {"mean_charges_e": {"Zr": 0.9, "H": -0.89}, "mean_basin_volumes_Å3": {"Zr": 19.2, "H": 6.9}, "electrons_outside_the_atoms_per_formula_unit": 0.02}, "structure": {"cell": {"a": 3.247, "c": 4.973}, "sites": [["Zr", "2c", 0, 0.5, 0], ["H", "2e", 0, 0, 0.25]], "relaxed_in": "r²SCAN", "starting_structure": "a measured one, of the deuterated compound, from the Crystallography Open Database"}, "ground_state": {"method": "r²SCAN", "program": "our DFT code", "energy_above_hull_meV_per_atom": 0, "magnetic_order": "none"}, "notes_on_the_results": {"notes": ["The density has maxima away from the nuclei, whose 0.02 electrons per formula unit belong to no atom."]}, "run_times": {"this_property": ["Our DFT code, r²SCAN single point with Bader charges (4 atoms, 4,046 k-points): 12 s on 4 vCPUs (AMD EPYC)."]}}